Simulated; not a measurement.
{"formula": "Ta4Rh5As5", "space_group": "I-4", "property": "relaxed structure and formation energy", "method": {"name": "r²SCAN", "program": "dft", "known_error": "On compounds other than oxides and halides in our tests, it missed measured formation enthalpies by 0.06 eV per atom and volumes by 1.6% on average. Its competing phases and elements may have used any of our builds. Put on one zero, their energies agreed within 0.13 meV per atom in nine of ten, but about one magnetic run in fifty ended in another state."}, "notes": ["A learned potential took the relaxation's first steps, and DFT finished it. No distortion of lower symmetry was looked for, except any that an order of spins or orbitals brings, so the crystal may be unstable against one.", "The values with spin–orbit coupling rest on a further run, with no atom moved. All the others leave it out.", "The hull is built from a list of measured and predicted phases of these elements, in the same method. Most of those were relaxed by a learned potential and then loosely by DFT, which in a few left the potential's cell as it was.", "In our tests the cohesive energies of 22 transition metals missed by 0.4 eV per atom on average, and a compound carries its elements' errors in proportion.", "A label such as Rh1 counts that element's sites, in the structure's order.", "The formation energy is relative to bcc Ta, fcc Rh and black As (not its usual form).", "Our list of phases has no other structure of this formula, so none was compared.", "The gap in r²SCAN is typically 20 to 30% too narrow, by our tests."], "values": {"formation_energy_eV_per_atom": -0.586, "energy_above_hull_meV_per_atom": 38, "cohesive_energy_eV_per_atom": 5.83, "band_gap_eV": 1.3, "gap_is_direct": false, "least_direct_gap_eV": 1.52, "density_g_per_cm3": 10.36, "volume_Å3_per_atom": 18.47, "magnetic_order": "none", "formation_energy_with_spin_orbit_eV_per_atom": -0.584, "band_gap_with_spin_orbit_eV": 1.27, "least_direct_gap_with_spin_orbit_eV": 1.47, "dimensions_of_bonding": 3, "is_polar": false, "nearest_neighbours_Å": {"Rh–As": 2.5, "Ta–Rh": 2.51}, "neighbours": {"Ta": "4 Rh (1 at 2.51, 2 at 2.52 and 1 at 2.57 Å) and 6 As at 2.93 to 3.04 Å", "Rh1": "4 Ta at 2.57 Å and 4 As at 2.60 Å [RhAs₄ tetrahedron]", "Rh2": "4 As (1 at 2.50, 2 at 2.56 and 1 at 2.61 Å) and 3 Ta (1 at 2.51 and 2 at 2.52 Å) [RhAs₄ tetrahedron, angles 103 to 115°]", "As1": "4 Rh at 2.61 Å and 4 Ta at 2.93 Å", "As2": "4 Rh (1 at 2.50, 2 at 2.56 and 1 at 2.60 Å) and 5 Ta at 2.93 to 3.04 Å"}, "lowest_mixture_of_other_formulas": [{"formula": "TaAs", "space_group": "I4_1md", "share_of_atoms": 0.388, "formation_energy_eV_per_atom": -0.636, "structure_is_from": "the Materials Project"}, {"formula": "TaRh3", "space_group": "Pm-3m", "share_of_atoms": 0.367, "formation_energy_eV_per_atom": -0.649, "structure_is_from": "the Materials Project"}, {"formula": "RhAs2", "space_group": "P2_1/c", "share_of_atoms": 0.245, "formation_energy_eV_per_atom": -0.568, "structure_is_from": "the Materials Project"}], "energy_above_that_mixture_meV_per_atom": 38}, "structure": {"cell": {"a": 9.305, "c": 5.973}, "sites": [["Ta", "8g", 0.0989, 0.2005, 0.2516], ["Rh", "2a", 0, 0, 0], ["Rh", "8g", 0.1066, 0.7114, 0.4859], ["As", "2c", 0, 0.5, 0.25], ["As", "8g", 0.0935, 0.2103, 0.7533]], "relaxed_in": "r²SCAN", "before_relaxation": {"source": "a calculated one from the Open Quantum Materials Database", "space_group": "I-4", "cell": {"a": 9.366, "c": 6.004}, "sites": [["Ta", "8g", 0.0988, 0.2003, 0.2515], ["Rh", "2a", 0, 0, 0], ["Rh", "8g", 0.1065, 0.7113, 0.4858], ["As", "2c", 0, 0.5, 0.25], ["As", "8g", 0.0933, 0.2108, 0.7536]]}}, "notes_on_the_results": {"notes": ["Through its 6 As, Ta shares faces with 4 Rh, edges with 9 Ta, and corners with 5 Ta (Ta–As–Ta 175 to 180°) and 12 Rh. Through its 4 As, Rh1 shares faces with 4 Ta, and corners with 8 Ta and 12 Rh (Rh–As–Rh 106 to 109°). Through its 4 As, Rh2 shares faces with 3 Ta, and corners with 10 Ta and 12 Rh (Rh–As–Rh 106 to 120°).", "No moments survive from a start with parallel spins.", "The band gap is indirect, from the zone-boundary point k = (0.5, 0, 0.5) to the zone-boundary point k = (0.5, 0.5, 0). The least direct gap lies at the zone-boundary point k = (0.5, 0.5, 0). Here k is in the reciprocal axes of the conventional cell."]}, "run_times": {"relaxation_and_ground_state": ["The learned potential PET-MAD, first guess at the structure, which DFT may not use (14 atoms): 15 s on 4 vCPUs (AMD EPYC).", "r²SCAN single point, 3 runs (14 atoms): from 14 s (32 k-points, spin-polarised) to 28 s (160 k-points) on 4 vCPUs, summing to 56 s.", "r²SCAN relaxation (14 atoms, 32 k-points, 6 steps): 27 s on 4 vCPUs (Intel Xeon).", "r²SCAN single point with band energies, 2 runs (14 atoms, 32 k-points): 24 s (bands at 14 k-points) and 32 s (bands at 42 k-points) on 4 vCPUs (Intel Xeon).", "r²SCAN+SOC single point with band energies (14 atoms, 32 k-points, bands at 8 k-points): 22 s on 16 vCPUs (Intel Xeon).", "Together these used 16 vCPU-minutes."]}}